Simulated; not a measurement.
{"formula": "Cu2AsPO7", "space_group": "Cm", "property": "relaxed structure and formation energy", "method": {"name": "r²SCAN", "program": "dft", "known_error": "On oxides and halides in our tests, it missed measured formation enthalpies by 0.07 eV per atom and volumes by 1% on average. Its competing phases and elements may have used any of our builds. Put on one zero, their energies agreed within 0.13 meV per atom in nine of ten, but about one magnetic run in fifty ended in another state."}, "notes": ["A learned potential took the relaxation's first steps, and DFT finished it. No distortion of lower symmetry was looked for, except any that an order of spins or orbitals brings, so the crystal may be unstable against one.", "The hull is built from a list of measured and predicted phases of these elements, in the same method. Most of those were relaxed by a learned potential and then loosely by DFT, which in a few left the potential's cell as it was.", "In our tests the cohesive energies of 22 transition metals missed by 0.4 eV per atom on average, and a compound carries its elements' errors in proportion.", "A label such as O1 counts that element's sites, in the structure's order.", "Our list of phases has no other structure of this formula, so none was compared.", "Its gap is called direct or indirect in the zone of the magnetic cell, which is twice as large as the crystal's primitive cell and folds its bands.", "r²SCAN can choose the wrong magnetic order, or give one to a crystal that really has none."], "caution": "Some of these results are doubtful; see the notes after them.", "structure": {"cell": {"a": 7.025, "b": 8.171, "c": 4.745, "beta": 110.49}, "sites": [["Cu", "4b", 0, 0.1883, 0], ["As", "2a", 0.2862, 0, 0.6174], ["P", "2a", 0.6919, 0, 0.4362], ["O", "2a", 0.1159, 0, 0.2643], ["O", "2a", 0.5248, 0, 0.5888], ["O", "2a", 0.8909, 0, 0.7189], ["O", "4b", 0.1814, 0.3455, 0.2572], ["O", "4b", 0.2756, 0.169, 0.8086]], "relaxed_in": "r²SCAN", "before_relaxation": {"source": "a calculated one from the Open Quantum Materials Database", "space_group": "Cm", "cell": {"a": 6.186, "b": 8.349, "c": 4.722, "beta": 102.01}, "sites": [["Cu", "4b", 0, 0.1906, 0], ["As", "2a", 0.2509, 0, 0.5828], ["P", "2a", 0.7348, 0, 0.3882], ["O", "2a", 0.1419, 0, 0.2075], ["O", "2a", 0.5432, 0, 0.5509], ["O", "2a", 0.9409, 0, 0.6476], ["O", "4b", 0.2392, 0.3479, 0.2074], ["O", "4b", 0.2697, 0.1793, 0.7692]]}}, "values": {"formation_energy_eV_per_atom": -1.452, "energy_above_hull_meV_per_atom": 8, "cohesive_energy_eV_per_atom": 4.54, "band_gap_eV": 1.46, "gap_is_direct": false, "least_direct_gap_eV": 1.49, "density_g_per_cm3": 4.49, "volume_Å3_per_atom": 11.6, "magnetic_order": "antiferromagnetic", "kind_of_order_is_decided_in_this_method": true, "net_moment_μB_per_formula_unit": 0.0, "dimensions_of_bonding": 3, "is_polar": true, "nearest_neighbours_Å": {"P–O": 1.51, "As–O": 1.67, "Cu–O": 1.92}, "neighbours": {"Cu": "5 O (4 at 1.92 to 2.00 and 1 at 2.41 Å)", "As": "4 O (2 at 1.67, 1 at 1.68 and 1 at 1.73 Å) [AsO₄ tetrahedron, angles 106 to 113°]", "P": "4 O (2 at 1.51, 1 at 1.56 and 1 at 1.58 Å)", "O1": "1 As at 1.68 Å and 2 Cu at 1.97 Å", "O2": "1 P at 1.58 Å and 1 As at 1.73 Å (P–O–As 159°)", "O3": "1 P at 1.56 Å and 2 Cu at 2.00 Å", "O4": "1 P at 1.51 Å and 1 Cu at 1.92 Å (P–O–Cu 144°)", "O5": "1 As at 1.67 Å and 2 Cu at 1.92 and 2.41 Å"}, "shortest_distances_of_other_pairs_Å": {"Cu–Cu": 3.08}, "lowest_mixture_of_other_formulas": [{"formula": "Cu2P2O7", "space_group": "C2/c", "share_of_atoms": 0.5, "formation_energy_eV_per_atom": -1.811, "structure_is_from": "the Materials Project"}, {"formula": "Cu3(AsO4)2", "space_group": "P-1", "share_of_atoms": 0.295, "formation_energy_eV_per_atom": -1.077, "structure_is_from": "the Materials Project"}, {"formula": "CuAs2O6", "space_group": "C2/m", "share_of_atoms": 0.204, "formation_energy_eV_per_atom": -1.157, "structure_is_from": "Alexandria"}], "energy_above_that_mixture_meV_per_atom": 8}, "notes_on_the_results": {"notes": ["The crystal's relaxation moved far from the starting structure.", "Through its 5 O, Cu shares an edge with 1 Cu, and corners with 2 Cu (Cu–O–Cu 115°), 3 As and 2 P. Through its 4 O, As shares corners with 6 Cu and 1 P. Through its 4 O, P shares corners with 4 Cu and 1 As.", "The formation energy is relative to fcc Cu, black As (not its usual form), black P (measured enthalpies usually start from red P or else from white P, which lies higher) and O₂ molecules.", "Without a U, the gap in r²SCAN of a compound with moments on an open d shell can be several times too narrow."]}, "run_times": {"relaxation_and_ground_state": ["The learned potential PET-MAD, first guess at the structure, which DFT may not use (11 atoms): 20 s on 4 vCPUs (AMD EPYC).", "r²SCAN single point, 7 runs (11 atoms): from 15 s (80 k-points, spin-polarised) to 29 s (160 k-points, spin-polarised, light settings) on 4 vCPUs (AMD EPYC), summing to 2.4 min.", "r²SCAN single point, 18 runs (spin-polarised): from 9 s (11 atoms, 240 k-points, light settings) to 22 s (22 atoms, 162 k-points) on 16 vCPUs (AMD EPYC), summing to 4.3 min.", "r²SCAN relaxation, 3 runs (spin-polarised): from 12 s (11 atoms, 144 k-points, 2 steps) to 33 s (11 atoms, 150 k-points, 16 steps) on 16 vCPUs (AMD EPYC), summing to 64 s.", "r²SCAN single point with band energies, 2 runs (22 atoms, 162 k-points, spin-polarised): 41 s (bands at 110 k-points) and 47 s (bands at 41 k-points) on 16 vCPUs (AMD EPYC).", "Together these used 2.0 vCPU-hours."]}}